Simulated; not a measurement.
{"formula": "HfIn2", "space_group": "Pnma", "property": "Bader charges", "method": {"name": "r²SCAN, with Bader's analysis of the density", "program": "our DFT code", "known_error": "In our tests on over 100 crystals, our DFT code's and VASP's mean charges of an element differed by 0.01 e in the median, and by about 0.3 e at most, in perchlorates, where our DFT code's match a calculation with all the electrons."}, "notes": ["Sites are numbered by element in the order of the structure's list, and are given only where an element's atoms differ by 0.05 e or more.", "A Bader charge is not an oxidation state: in a salt it's usually smaller, and in an alloy it also counts how the atoms share the space.", "Our own script averages the atoms' charges, and gives any maximum of the density on a bond between two like atoms of a non-metal or metalloid to those atoms.", "Electrons between the atoms, as in an electride, count as an atom's unless the density has a maximum there.", "The values leave out spin–orbit coupling."], "structure": {"cell": {"a": 6.216, "b": 4.231, "c": 9.99}, "sites": [["Hf", "4c", 0.1137, 0.25, 0.1001], ["In", "4c", 0.1224, 0.25, 0.4318], ["In", "4c", 0.1532, 0.25, 0.768]], "relaxed_in": "r²SCAN", "starting_structure": "a calculated one from the Alexandria database"}, "values": {"mean_charges_e": {"Hf": 1.01, "In": -0.5}, "charges_of_unlike_sites_e": {"In1": -0.47, "In2": -0.54}, "mean_basin_volumes_Å3": {"Hf": 18.3, "In": 23.7}}, "ground_state": {"method": "r²SCAN", "program": "our DFT code", "energy_above_hull_meV_per_atom": 24, "magnetic_order": "none"}, "run_times": {"this_property": ["Our DFT code, r²SCAN single point with Bader charges (12 atoms, 360 k-points): 28 s on 16 vCPUs (Intel Xeon)."]}}